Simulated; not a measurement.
{"formula": "Ca3Rh2Zn", "space_group": "R-3c", "property": "orbital make-up of the electronic states", "method": {"name": "r²SCAN, with Löwdin's projections of the states", "program": "our DFT code", "known_error": "In our tests on 61 crystals, our DFT code and VASP agreed within 0.05 eV on a centre and 1 point on a share nine times in ten, but another choice of orbitals often changes a share by 10 to 60% of itself, and typically moves a centre by 0.1 eV, or by 0.3 for an early metal's d and 0.7 for a metal's p."}, "notes": ["Our DFT code projects the states on free atoms' orbitals, made orthogonal by Löwdin's method, and our own script averages over energy, so counts and shares are approximate.", "A shell's centre is the mean energy of the middle 80% of its filled states, over all its element's atoms, and its marks are the means around their 10% and 90% points. Its count includes its share of the bonds, so a formally empty shell has one too.", "In our tests against measurement (in arXiv:1505.05245 and arXiv:2007.11150), r²SCAN put the d states of Zn and Cd 1.6 to 3.2 eV too high.", "Energies are from the Fermi level, and states are counted down to −12 eV, or −17 for Zn 3d. A shell may have gaps between its marks, so its centre is a mean and needn't be a level. Weight in a distant band can pull a mark far out, and the centre too.", "Densities of states are of both spins, and are converged to about 5%, except beside narrow peaks and in dips. Those at the Fermi level are averaged over about 0.1 eV, so beside a steep edge they take in its tail.", "The empty d shell of Ca is projected on for the shares, and not for the counts.", "The d shell of Ca is wide enough to take in part of the neighbours' states, so its weight at the Fermi level can be too high."], "caution": "Some of these results are doubtful; see the notes after them.", "values": {"filled_shells": {"Rh 4d": {"electrons_per_atom": 9.0, "centre_eV": -1.83, "lower_mark_eV": -2.8, "upper_mark_eV": -1.0}, "Zn 3d": {"electrons_per_atom": 10.0, "centre_eV": -7.3, "lower_mark_eV": -7.4, "upper_mark_eV": -7.2}}, "states_at_the_fermi_level_per_eV_per_atom": 0.39, "mean_states_per_eV_per_atom_in_ranges_from_the_fermi_level": {"−1.5 to 0 eV": 1.03, "−0.3 to 0 eV": 0.33, "0 to 0.3 eV": 0.43, "0 to 1.5 eV": 0.52}, "shares_at_the_fermi_level_percent": {"Ca 3d": 30, "Rh 4d": 27, "the rest": 42}, "states_at_the_fermi_level_per_eV_per_atom_of_its_element": {"Ca 3d": 0.24, "Rh 4d": 0.32, "Zn 3d": 0.009}}, "structure": {"cell": {"a": 8.227, "c": 14.832}, "sites": [["Ca", "18e", 0.3191, 0, 0.25], ["Rh", "12c", 0, 0, 0.1625], ["Zn", "6b", 0, 0, 0]], "relaxed_in": "r²SCAN", "starting_structure": "a calculated one from the Alexandria database"}, "ground_state": {"method": "r²SCAN", "program": "our DFT code", "energy_above_hull_meV_per_atom": 79, "magnetic_order": "none"}, "notes_on_the_results": {"notes": ["Within 1.5 eV of the Fermi level the density of states, per eV and atom and averaged over about 0.1 eV, is highest (3.57) at −1.45 eV. It stays above half of that from −1.73 to −1.23 eV, which reaches beyond those 1.5 eV. Within 1.5 eV of the Fermi level it is lowest (0.32) at −0.05 eV.", "The rest of the states lies in shells that aren't named, such as most elements' outer s, or in no orbital, as between the atoms. At the Fermi level it is so large that the named shells are a poor description. Most metals' empty p shells aren't projected on, so their neighbours' counts and shares take in part of that weight."]}, "run_times": {"this_property": ["Our DFT code, r²SCAN single point with density of states, 2 runs (12 atoms, 6×6×6 k-mesh, 10×10×10 k-mesh for the density of states): 22 to 23 s each on 16 vCPUs (AMD EPYC).", "Of these, the runs added for the analysis of the shells (methods run: r²SCAN) used 5.9 vCPU-minutes.", "Of these, the runs added for the analysis of the Fermi level (methods run: r²SCAN) used 6.1 vCPU-minutes.", "A calculation may also rest on runs that weren't added for it."]}}